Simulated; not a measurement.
{"formula": "CoIn3", "space_group": "P4_2/mnm", "property": "electric field gradients and quadrupole couplings", "method": {"name": "r²SCAN", "program": "dft", "known_error": "In our tests on 74 crystals, 83 quadrupole couplings of various elements lay typically 10% from the measured ones, and within 25% four times in five, though small ones can be far off."}, "notes": ["The gradients are for atoms at rest. Vzz is the tensor's principal value of largest size. A coupling is the size of eQVzz/h, for the isotope's tabulated quadrupole moment Q (Stone, IAEA, INDC(NDS)-0833, 2021). A site's number counts its element's sites in the structure's order.", "Spin–orbit coupling is left out, which can move the gradients at and beside In. In our tests it moved some heavy elements' by next to nothing, and Bi's in Bi₂Se₃ by over half."], "caution": "Some of these results are doubtful; see the notes after them.", "structure": {"cell": {"a": 6.809, "c": 7.073}, "sites": [["Co", "4f", 0.1528, 0.1528, 0], ["In", "4c", 0, 0.5, 0], ["In", "8j", 0.3459, 0.3459, 0.258]], "relaxed_in": "r²SCAN", "starting_structure": "a measured one from the Crystallography Open Database"}, "values": {"sites": {"Co": {"Vzz_1e21_V_per_m2": 1.63, "asymmetry": 0.33, "isotope": "59Co", "quadrupole_coupling_size_MHz": 16.6, "highest_NQR_line_MHz": 3.51}, "In1": {"Vzz_1e21_V_per_m2": -26.3, "asymmetry": 0.11, "Vzz_axis": "at right angles to c (towards a neighbouring Co)", "isotope": "115In", "quadrupole_coupling_size_MHz": 491, "highest_NQR_line_MHz": 81.8}, "In2": {"Vzz_1e21_V_per_m2": -20.0, "asymmetry": 0.63, "Vzz_axis": "towards a neighbouring Co", "isotope": "115In", "quadrupole_coupling_size_MHz": 373, "highest_NQR_line_MHz": 60.1}}}, "ground_state": {"method": "r²SCAN", "program": "dft", "energy_above_hull_meV_per_atom": 0, "magnetic_order": "none"}, "notes_on_the_results": {"notes": ["By Löwdin's projections, In1's p orbital along the axis of Vzz holds 0.84 electrons, and the two across it 0.56 each on average; In2's p orbital along the axis of Vzz holds 0.83 electrons, and the two across it 0.61 each on average. These counts move charge from anions to cations, so they compare only between sites with like neighbours, and to about 0.03 electron. They can explain a change of tens of percent in a gradient, but no smaller one.", "At Co, a coarser mesh of k-points may change the gradient by up to a quarter, or by 0.04 × 10²¹ V/m² where it is small.", "The remaining notes are on the crystal's structure and ground state.", "Learned potentials relaxed some other structures of this formula and put them higher, and DFT didn't calculate them, so one may still be lower."]}, "run_times": {"this_property": ["r²SCAN single point with electric field gradients (16 atoms, 588 k-points): 23 s on 16 vCPUs (AMD EPYC).", "r²SCAN single point with electric field gradients (16 atoms, 250 k-points): 45 s on 4 vCPUs (Intel Xeon).", "r²SCAN single point (16 atoms, 250 k-points): 45 s on 4 vCPUs (AMD EPYC).", "Together these used 12 vCPU-minutes."]}}